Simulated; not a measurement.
{"formula": "MgAlH5", "space_group": "C222_1", "property": "spin–orbit splittings at the band edges", "method": {"name": "r²SCAN with spin–orbit coupling", "program": "dft", "known_error": "In our tests on 11 semiconductors with no atom heavier than tellurium, r²SCAN's split-off energies were typically 5% under the measured ones (in Carrier and Wei, arXiv:cond-mat/0403409), while its gaps are usually too narrow, and its spin splittings have had only one test against measurement (Sakano et al., arXiv:1205.3005)."}, "notes": ["The bands, and so the gap, were made self-consistent with spin–orbit coupling, with no atom moved.", "Coordinates of k are in the reciprocal axes of the conventional cell.", "The remaining notes are on the crystal's structure and ground state.", "The gap in r²SCAN is typically 20 to 30% too narrow, by our tests."], "caution": "The crystal's structure or ground state is in some doubt; see the notes after the results.", "values": {"r²SCAN_gap_without_the_coupling_eV": 3.92, "r²SCAN_gap_with_the_coupling_eV": 3.92, "valence_top_at": "near k = (0.24, 0, 0)", "conduction_bottom_at": "Γ", "valence_spin_splitting_meV": 0, "conduction_spin_splitting_meV": 0, "conduction_spin_splitting_coefficient_α_eV_Å": "under 0.05"}, "structure": {"cell": {"a": 4.522, "b": 12.959, "c": 4.247}, "sites": [["Mg", "4b", 0, 0.1797, 0.25], ["Al", "4b", 0, 0.4083, 0.25], ["H", "4a", 0.6573, 0, 0], ["H", "8c", 0.1551, 0.3051, 0.0293], ["H", "8c", 0.1962, 0.094, 0.9734]], "relaxed_in": "r²SCAN", "starting_structure": "a calculated one from the Materials Project"}, "ground_state": {"method": "r²SCAN", "program": "dft", "energy_above_hull_meV_per_atom": 9, "magnetic_order": "none"}, "notes_on_the_results": {"notes": ["Without the coupling, neither edge is a threefold level that lies clear of the other bands, so no split-off energy is given.", "Spins at the valence edge: the band's two branches lie within 1 meV of each other. The edge is a valley away from the k-points at which time reversal makes them meet, so it has no linear coefficient.", "Spins at the conduction edge: the band's two branches lie within 1 meV of each other. Near Γ they have no splitting that is linear in k, or one with a coefficient under 0.05 eV Å.", "The remaining notes are on the crystal's structure and ground state.", "Learned potentials relaxed some other structures of this formula and put them higher, and DFT didn't calculate them, so one may still be lower."]}, "run_times": {"this_property": ["r²SCAN+SOC single point with band energies (14 atoms, 80 k-points, with a search for the band edges over many further k-points): 19 s on 16 vCPUs (Intel Xeon)."]}}